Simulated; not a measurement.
{"material": "amorphous P₀.₉Nb₀.₁O₂.₅ on monolayer MoSe₂", "family": "amorphous insulators on monolayer channels", "design": {"channel": "MoSe2", "host": "P", "guest": "Nb", "share": 0.1, "nitrogen": 0}, "what": "one cell of amorphous P₀.₉Nb₀.₁O₂.₅", "formula": "Nb3O75P27", "method": "Quenched from the melt with the learned potential PET-MAD, which also gave the vibrations, and relaxed with its cell in r²SCAN (our DFT code). The gap with vibrations is from one snapshot, so its difference from the gap at rest is noisy. A gap is at Γ. It passes over one filled level for every 20 anions, and up to as many empty ones that are spread over fewer than ten atoms. The optical permittivity is from r²SCAN in VASP.", "check_against_measurements": {"summary": "This method failed its check, against 20 barriers for holes by photoemission on MoS₂ and WS₂ of one or more layers. A change of insulator was 1.31 eV off (root mean square), where 0.5 was allowed and predicting no change gives 1.28. The values were 1.0 eV off, and the worst, one each of TiO₂ and ZnO, 2.5 eV. Three changes of channel on silica were 0.95 eV off, against 0.57. Six conduction edges by internal photoemission were from 0.4 eV too low to 1.4 eV too high. These figures are from before hydrogen was tethered to the anions in the melt. The channel's gap, which the barrier for electrons subtracts, is unchecked, as are the density, the permittivity and the bonds.", "properties": {}}, "caveats": ["By our own rule, a cell is partly crystallised if its cations' strongest Bragg peak is over half a perfect crystal's. Glassy ones have 0.15 to 0.4 of it, and some lie between.", "The hybrid's gaps of these glasses can miss those of real films by about 2 eV either way. Silica's is 9.9 eV against a measured 8.9 (Afanas'ev and Stesmans, 2000)."], "quench_ps": 13.8, "partly_crystallised": false, "density_g_cm3": 1.923, "optical_permittivity_zz": 2.034, "gap_ev": {"r2scan": 4.823, "hse06": 5.968, "dielectric_dependent_pbe0": 9.333, "dielectric_dependent_pbe0_with_vibrations": 8.922}, "cations": {"Nb": {"anions_around": 6.0, "median_bond_angstrom": 2.066}, "P": {"anions_around": 4.0, "median_bond_angstrom": 1.559}}, "largest_force_left_ev_angstrom": 0.383, "structure_from_learned_potential": {"lattice_angstrom": [[12.976, 0.0, 0.0], [0.0, 12.976, 0.0], [0.0, 0.0, 12.976]], "sites_fractional": [["P", 0.7498, 0.5674, 0.9843], ["O", 0.7771, 0.5831, 0.4721], ["O", 0.0205, 0.1184, 0.908], ["P", 0.566, 0.1165, 0.4935], ["O", 0.3374, 0.9143, 0.8658], ["O", 0.7298, 0.3804, 0.195], ["O", 0.7224, 0.0374, 0.6934], ["O", 0.8362, 0.4291, 0.3773], ["O", 0.7894, 0.6149, 0.0879], ["O", 0.2105, 0.9735, 0.6265], ["O", 0.6235, 0.8833, 0.6203], ["O", 0.428, 0.5779, 0.5837], ["O", 0.3953, 0.118, 0.9509], ["O", 0.5479, 0.97, 0.7697], ["P", 0.3525, 0.4759, 0.5792], ["Nb", 0.4356, 0.9974, 0.8767], ["O", 0.7148, 0.7782, 0.7563], ["O", 0.8351, 0.4081, 0.5739], ["P", 0.8759, 0.3673, 0.479], ["P", 0.1547, 0.2404, 0.0951], ["O", 0.6515, 0.4947, 0.3616], ["P", 0.916, 0.0375, 0.3215], ["P", 0.7317, 0.599, 0.5818], ["O", 0.8431, 0.252, 0.4546], ["O", 0.6854, 0.2615, 0.3432], ["O", 0.2907, 0.4605, 0.6702], ["O", 0.3589, 0.6814, 0.3663], ["P", 0.3147, 0.1771, 0.7365], ["O", 0.8991, 0.996, 0.0114], ["O", 0.7973, 0.5998, 0.2829], ["O", 0.7839, 0.5778, 0.6774], ["O", 0.5889, 0.7846, 0.1143], ["P", 0.7532, 0.1899, 0.404], ["P", 0.5479, 0.8161, 0.0135], ["O", 0.5463, 0.7129, 0.6683], ["O", 0.3537, 0.241, 0.6389], ["O", 0.8006, 0.1021, 0.3457], ["O", 0.4003, 0.625, 0.1796], ["O", 0.9256, 0.7164, 0.1781], ["P", 0.6189, 0.9985, 0.682], ["P", 0.4657, 0.2833, 0.6108], ["O", 0.1271, 0.2335, 0.4252], ["Nb", 0.9742, 0.1333, 0.063], ["P", 0.6564, 0.2964, 0.2167], ["P", 0.5642, 0.479, 0.2737], ["O", 0.2088, 0.3127, 0.1629], ["O", 0.7808, 0.6676, 0.9008], ["P", 0.7677, 0.5262, 0.3631], ["O", 0.405, 0.3103, 0.9954], ["O", 0.3816, 0.0849, 0.7489], ["P", 0.5261, 0.587, 0.6549], ["P", 0.6482, 0.7764, 0.6586], ["P", 0.9736, 0.1019, 0.8026], ["P", 0.3759, 0.601, 0.2909], ["O", 0.5499, 0.3627, 0.262], ["O", 0.8294, 0.8506, 0.897], ["O", 0.3319, 0.3321, 0.3652], ["O", 0.5854, 0.5397, 0.1792], ["O", 0.9951, 0.3664, 0.4655], ["O", 0.6851, 0.1547, 0.4987], ["O", 0.6149, 0.56, 0.5722], ["O", 0.9392, 0.065, 0.2132], ["O", 0.0591, 0.0326, 0.7376], ["O", 0.8911, 0.0099, 0.8188], ["O", 0.8699, 0.2096, 0.0739], ["O", 0.7113, 0.7241, 0.5722], ["O", 0.6238, 0.2047, 0.1643], ["O", 0.7208, 0.0116, 0.9212], ["P", 0.3427, 0.2265, 0.9577], ["O", 0.526, 0.5355, 0.753], ["O", 0.5414, 0.0606, 0.4011], ["O", 0.3137, 0.2474, 0.8313], ["O", 0.4695, 0.7346, 0.9751], ["O", 0.1495, 0.4148, 0.3719], ["O", 0.0815, 0.1121, 0.5624], ["O", 0.9369, 0.1857, 0.7381], ["O", 0.5401, 0.2856, 0.6935], ["O", 0.9028, 0.9353, 0.3642], ["O", 0.2936, 0.4914, 0.4757], ["O", 0.0073, 0.303, 0.2797], ["O", 0.1741, 0.042, 0.3986], ["O", 0.9402, 0.5117, 0.1692], ["O", 0.438, 0.3892, 0.5552], ["P", 0.8289, 0.9818, 0.9203], ["P", 0.2713, 0.4252, 0.3692], ["O", 0.235, 0.2021, 0.0007], ["O", 0.2859, 0.5141, 0.2881], ["O", 0.5503, 0.058, 0.5995], ["O", 0.6329, 0.5839, 0.987], ["P", 0.1415, 0.0561, 0.6543], ["O", 0.0579, 0.2706, 0.034], ["P", 0.0676, 0.3241, 0.3705], ["P", 0.0987, 0.1124, 0.4393], ["O", 0.6397, 0.8051, 0.9241], ["Nb", 0.4993, 0.6062, 0.0583], ["O", 0.499, 0.2179, 0.512], ["O", 0.1164, 0.1351, 0.1379], ["O", 0.4259, 0.5227, 0.9941], ["O", 0.9849, 0.1107, 0.3983], ["P", 0.7426, 0.7751, 0.8795], ["O", 0.2012, 0.1558, 0.7057], ["O", 0.5118, 0.9251, 0.9898], ["O", 0.7969, 0.4763, 0.9422], ["P", 0.8899, 0.6114, 0.1644], ["O", 0.4701, 0.5236, 0.3328]]}, "structure_after_r2scan": {"lattice_angstrom": [[12.056, -0.391, 0.197], [-0.391, 13.528, -0.184], [0.197, -0.184, 12.273]], "sites_fractional": [["P", 0.7916, 0.6122, 0.9452], ["O", 0.8288, 0.6075, 0.4133], ["O", 0.9963, 0.0838, 0.9585], ["P", 0.5114, 0.1274, 0.4812], ["O", 0.3033, 0.96, 0.8786], ["O", 0.7611, 0.3699, 0.1686], ["O", 0.691, 0.0472, 0.6649], ["O", 0.8661, 0.4303, 0.3661], ["O", 0.8085, 0.6652, 0.0599], ["O", 0.1857, 0.9612, 0.6593], ["O", 0.6182, 0.8856, 0.5726], ["O", 0.469, 0.5663, 0.5658], ["O", 0.4276, 0.1098, 0.9855], ["O", 0.5109, 0.9477, 0.7346], ["P", 0.3695, 0.4834, 0.5937], ["Nb", 0.4386, 0.9974, 0.8831], ["O", 0.7446, 0.8163, 0.7097], ["O", 0.8115, 0.4297, 0.5673], ["P", 0.8684, 0.3755, 0.4817], ["P", 0.154, 0.1858, 0.1628], ["O", 0.687, 0.5022, 0.3227], ["P", 0.8783, 0.0188, 0.3664], ["P", 0.7887, 0.6367, 0.5312], ["O", 0.8161, 0.2657, 0.4597], ["O", 0.6795, 0.2478, 0.3103], ["O", 0.3079, 0.4992, 0.6943], ["O", 0.3689, 0.6645, 0.3275], ["P", 0.311, 0.1768, 0.7831], ["O", 0.8056, 0.022, 0.0417], ["O", 0.8715, 0.5563, 0.2186], ["O", 0.8644, 0.6391, 0.6194], ["O", 0.5863, 0.7581, 0.0694], ["P", 0.7282, 0.1965, 0.4012], ["P", 0.525, 0.7797, 0.9723], ["O", 0.5763, 0.7149, 0.6384], ["O", 0.3403, 0.2693, 0.7084], ["O", 0.7756, 0.0984, 0.3734], ["O", 0.404, 0.5788, 0.1382], ["O", 0.8668, 0.7483, 0.2334], ["P", 0.5874, 0.9909, 0.6459], ["P", 0.4562, 0.2865, 0.6419], ["O", 0.1211, 0.2216, 0.4578], ["Nb", 0.947, 0.1049, 0.1191], ["P", 0.6706, 0.293, 0.1808], ["P", 0.591, 0.4748, 0.2371], ["O", 0.2066, 0.2539, 0.2439], ["O", 0.8047, 0.7149, 0.8629], ["P", 0.8156, 0.5225, 0.32], ["O", 0.4002, 0.2877, 0.0626], ["O", 0.4036, 0.109, 0.7686], ["P", 0.5749, 0.5937, 0.6329], ["P", 0.6707, 0.7943, 0.6088], ["P", 0.9599, 0.1119, 0.8476], ["P", 0.3874, 0.5769, 0.261], ["O", 0.5649, 0.3633, 0.2309], ["O", 0.7946, 0.8954, 0.89], ["O", 0.3635, 0.3327, 0.3809], ["O", 0.6149, 0.5261, 0.133], ["O", 0.9929, 0.3566, 0.4938], ["O", 0.6351, 0.1793, 0.492], ["O", 0.67, 0.5783, 0.5419], ["O", 0.9009, 0.0073, 0.2467], ["O", 0.0216, 0.0293, 0.7696], ["O", 0.8312, 0.0708, 0.8434], ["O", 0.8559, 0.1874, 0.1653], ["O", 0.7429, 0.7492, 0.5161], ["O", 0.6273, 0.2135, 0.1106], ["O", 0.639, 0.0148, 0.9129], ["P", 0.3521, 0.1952, 0.0188], ["O", 0.5853, 0.55, 0.7371], ["O", 0.4792, 0.1023, 0.3717], ["O", 0.2927, 0.2165, 0.8995], ["O", 0.4535, 0.688, 0.9332], ["O", 0.1597, 0.3928, 0.3916], ["O", 0.0666, 0.1, 0.5927], ["O", 0.9765, 0.2099, 0.8031], ["O", 0.5583, 0.2852, 0.6992], ["O", 0.846, 0.9376, 0.4374], ["O", 0.3056, 0.4867, 0.4852], ["O", 0.9938, 0.2821, 0.3063], ["O", 0.1776, 0.042, 0.4222], ["O", 0.016, 0.6653, 0.1018], ["O", 0.4368, 0.3855, 0.5822], ["P", 0.7587, 0.011, 0.9314], ["P", 0.29, 0.4126, 0.3793], ["O", 0.2511, 0.1424, 0.0803], ["O", 0.2955, 0.4865, 0.2831], ["O", 0.5103, 0.0361, 0.5594], ["O", 0.6663, 0.5908, 0.9394], ["P", 0.1225, 0.0455, 0.688], ["O", 0.065, 0.2216, 0.0891], ["P", 0.069, 0.3051, 0.3939], ["P", 0.0924, 0.1036, 0.4643], ["O", 0.6143, 0.7898, 0.8626], ["Nb", 0.5152, 0.5738, 0.01], ["O", 0.4392, 0.2047, 0.5463], ["O", 0.0905, 0.0904, 0.2044], ["O", 0.4616, 0.4745, 0.9415], ["O", 0.9716, 0.0955, 0.4192], ["P", 0.7386, 0.8024, 0.8402], ["O", 0.1957, 0.1383, 0.7427], ["O", 0.4692, 0.8757, 0.9647], ["O", 0.8695, 0.5432, 0.9034], ["P", 0.9067, 0.6809, 0.1484], ["O", 0.4952, 0.5218, 0.3047]]}, "run_times": ["r²SCAN and HSE06 on the channel in our DFT code, 2 runs (3 to 12 atoms): 10 to 58 s each on 16 vCPUs (AMD EPYC).", "melt, quench and vibrations of the glass with PET-MAD, 6 runs (105 atoms): 2,076 to 3,043 s each on 4 vCPUs (AMD EPYC).", "r²SCAN relaxation of the glass in our DFT code, 6 runs (105 atoms): 503 to 1,063 s each on 16 vCPUs (AMD EPYC, Intel Xeon).", "levels of the glass in our DFT code, once with HSE06 and twice with dielectric-dependent PBE0, 6 runs (105 atoms): 266 to 417 s each on 16 vCPUs (AMD EPYC, Intel Xeon).", "melt and quench of the film with PET-MAD, 16 runs (145 atoms): 1,840 to 4,997 s each on 4 vCPUs (AMD EPYC).", "relaxation of the sheet on the film with PET-MAD and D3, 16 runs (181 atoms): 551 to 871 s each on 4 vCPUs (AMD EPYC).", "r²SCAN+rVV10 relaxation of the stack in our DFT code, 16 runs (181 atoms): 89 to 230 s each on 16 vCPUs (AMD EPYC, Intel Xeon)."]}